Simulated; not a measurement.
{"series": "The ions of VIₙ, in the gas", "what_changes": "the number of I ligands, n", "about": "These values are gathered from the members' own records, and the series may have further members that aren't given here. A pair of members is compared in the methods that have both. The methods disagree on it if two put it in opposite orders, each by more than any stated margin, and it's otherwise too close to tell if one is within that margin. Signs are counted likewise. A percentage is null where the mean size is within the margin. Agreement between methods doesn't show that they're right.", "quantities": [{"quantity": "the vertical ionisation energy, in eV", "methods_and_checks": ["Single points in PySCF, in a triple-zeta basis with diffuse functions (quadruple zeta for CCSD(T)), on ωB97X-D3(BJ) structures, with a shared spin–orbit shift and, unless the value is vertical, zero-point energy. A member may never have been made. The check that follows covers only the members that are marked as within it. On 24 measured vertical ionisation energies of transition metals' compounds (d⁰ and d¹⁰ halides and oxides, metallocenes and two carbonyls), ωB97M-V is off by a mean of 0.22 eV (2.3%), which passes the limit of 5% that was set beforehand, as do its trends."], "members": [{"member": "VI", "note": "The lowest state of VI⁺ at the neutral's structure differs from the neutral's by more than one electron's orbital, so a spectrum's first strong band may be another's.", "ωB97M-V": 7.34, "PBE0-D3(BJ)": 7.36, "r²SCAN-D4": 7.28, "B2GP-PLYP-D3(BJ)": 7.21, "CCSD(T)": 7.25}, {"member": "VI2", "note": "CCSD(T) is unsure, since its triples move it by 0.62 eV for this value. In ωB97M-V, VI2⁺ at the neutral's structure is a mixture of spins (⟨S²⟩ is 2.20, against 2.00 for a pure triplet), and no energy is corrected for that.", "ωB97M-V": 9.14, "PBE0-D3(BJ)": 8.8, "r²SCAN-D4": 8.65, "B2GP-PLYP-D3(BJ)": 8.77, "CCSD(T)": 8.85}, {"member": "VI3", "note": "ωB97M-V is 0.76 eV from CCSD(T) for this value, so the main value is unsure. CCSD(T) is unsure, since its triples move it by 0.93 eV for this value. Its own record has more doubts.", "ωB97M-V": 8.89, "PBE0-D3(BJ)": 8.45, "r²SCAN-D4": 7.99, "B2GP-PLYP-D3(BJ)": 8.01, "CCSD(T)": 8.13}, {"member": "VI4", "note": "ωB97M-V is 0.96 eV from CCSD(T) for this value, so the main value is unsure. CCSD(T) is unsure, since its triples move it by 1.09 eV for this value. Its own record has more doubts.", "ωB97M-V": 8.58, "PBE0-D3(BJ)": 8.18, "r²SCAN-D4": 7.69, "B2GP-PLYP-D3(BJ)": 6.56, "CCSD(T)": 7.62}], "agreement": {"margin": 0.05, "all methods": {"on_each_member's_sign": {"agree": 4, "disagree": 0}, "on_each_pair's_order": {"agree": 5, "disagree": 1}}, "PBE0-D3(BJ) against ωB97M-V": {"on_each_member's_sign": {"agree": 4, "disagree": 0}, "on_each_pair's_order": {"agree": 6, "disagree": 0}, "mean_difference": -0.29, "mean_absolute_difference_as_percent_of_the_mean_size": 3.5, "mean_absolute_difference_in_changes_between_members_as_percent_of_their_mean_size": 25.2}, "r²SCAN-D4 against ωB97M-V": {"on_each_member's_sign": {"agree": 4, "disagree": 0}, "on_each_pair's_order": {"agree": 6, "disagree": 0}, "mean_difference": -0.585, "mean_absolute_difference_as_percent_of_the_mean_size": 6.9, "mean_absolute_difference_in_changes_between_members_as_percent_of_their_mean_size": 51.1}, "B2GP-PLYP-D3(BJ) against ωB97M-V": {"on_each_member's_sign": {"agree": 4, "disagree": 0}, "on_each_pair's_order": {"agree": 5, "disagree": 1}, "mean_difference": -0.85, "mean_absolute_difference_as_percent_of_the_mean_size": 10.0, "mean_absolute_difference_in_changes_between_members_as_percent_of_their_mean_size": 108.2}, "CCSD(T) against ωB97M-V": {"on_each_member's_sign": {"agree": 4, "disagree": 0}, "on_each_pair's_order": {"agree": 6, "disagree": 0}, "mean_difference": -0.525, "mean_absolute_difference_as_percent_of_the_mean_size": 6.2, "mean_absolute_difference_in_changes_between_members_as_percent_of_their_mean_size": 53.9}}}, {"quantity": "the adiabatic ionisation energy, in eV", "methods_and_checks": ["Single points in PySCF, in a triple-zeta basis with diffuse functions (quadruple zeta for CCSD(T)), on ωB97X-D3(BJ) structures, with a shared spin–orbit shift and, unless the value is vertical, zero-point energy. A member may never have been made. Each ion has the lowest form that any start reached. Other isomers weren't searched for, and may lie lower. The check that follows covers only the members that are marked as within it. On 23 measured adiabatic ionisation energies of transition metals' compounds (small oxides, carbonyls, Cp compounds and three monofluorides), ωB97M-V is off by a mean of 0.22 eV (2.9%), which passes the limit of 5% that was set beforehand, as do its trends."], "members": [{"member": "VI", "ωB97M-V": 7.3, "PBE0-D3(BJ)": 7.27, "r²SCAN-D4": 7.25, "B2GP-PLYP-D3(BJ)": 7.15, "CCSD(T)": 7.15}, {"member": "VI2", "note": "In the reference determinant of CCSD(T), VI2⁺ is a mixture of spins (⟨S²⟩ is 2.25, against 2.00 for a pure triplet), which makes CCSD(T) and B2GP-PLYP-D3(BJ) less sure.", "ωB97M-V": 8.77, "PBE0-D3(BJ)": 8.52, "r²SCAN-D4": 8.25, "B2GP-PLYP-D3(BJ)": 8.73, "CCSD(T)": 8.51}, {"member": "VI3", "note": "ωB97M-V is 0.70 eV from CCSD(T) for this value, so the main value is unsure. CCSD(T) is unsure, since its triples move it by 0.90 eV for this value. Its own record has more doubts.", "ωB97M-V": 8.79, "PBE0-D3(BJ)": 8.44, "r²SCAN-D4": 8.05, "B2GP-PLYP-D3(BJ)": 7.74, "CCSD(T)": 8.09}, {"member": "VI4", "note": "ωB97M-V is 0.79 eV from CCSD(T) for this value, so the main value is unsure. CCSD(T) is unsure, since its triples move it by 0.92 eV for this value. Its own record has more doubts.", "ωB97M-V": 8.56, "PBE0-D3(BJ)": 8.22, "r²SCAN-D4": 7.84, "B2GP-PLYP-D3(BJ)": 6.77, "CCSD(T)": 7.78}], "agreement": {"margin": 0.05, "all methods": {"on_each_member's_sign": {"agree": 4, "disagree": 0}, "on_each_pair's_order": {"agree": 4, "disagree": 1, "too_close_to_tell": 1}}, "PBE0-D3(BJ) against ωB97M-V": {"on_each_member's_sign": {"agree": 4, "disagree": 0}, "on_each_pair's_order": {"agree": 5, "disagree": 0, "too_close_to_tell": 1}, "mean_difference": -0.242, "mean_absolute_difference_as_percent_of_the_mean_size": 2.9, "mean_absolute_difference_in_changes_between_members_as_percent_of_their_mean_size": 22.4}, "r²SCAN-D4 against ωB97M-V": {"on_each_member's_sign": {"agree": 4, "disagree": 0}, "on_each_pair's_order": {"agree": 5, "disagree": 0, "too_close_to_tell": 1}, "mean_difference": -0.507, "mean_absolute_difference_as_percent_of_the_mean_size": 6.1, "mean_absolute_difference_in_changes_between_members_as_percent_of_their_mean_size": 48.5}, "B2GP-PLYP-D3(BJ) against ωB97M-V": {"on_each_member's_sign": {"agree": 4, "disagree": 0}, "on_each_pair's_order": {"agree": 4, "disagree": 1, "too_close_to_tell": 1}, "mean_difference": -0.757, "mean_absolute_difference_as_percent_of_the_mean_size": 9.1, "mean_absolute_difference_in_changes_between_members_as_percent_of_their_mean_size": 131.4}, "CCSD(T) against ωB97M-V": {"on_each_member's_sign": {"agree": 4, "disagree": 0}, "on_each_pair's_order": {"agree": 5, "disagree": 0, "too_close_to_tell": 1}, "mean_difference": -0.472, "mean_absolute_difference_as_percent_of_the_mean_size": 5.7, "mean_absolute_difference_in_changes_between_members_as_percent_of_their_mean_size": 49.8}}}, {"quantity": "the adiabatic electron affinity, in eV", "methods_and_checks": ["Single points in PySCF, in a triple-zeta basis with diffuse functions (quadruple zeta for CCSD(T)), on ωB97X-D3(BJ) structures, with a shared spin–orbit shift and, unless the value is vertical, zero-point energy. A member may never have been made. Each ion has the lowest form that any start reached. Other isomers weren't searched for, and may lie lower. The check that follows covers only the members that are marked as within it. On 36 measured adiabatic electron affinities of transition metals' compounds (mostly oxides and carbonyls, with only two halides), ωB97M-V is off by a mean of 0.20 eV (9.8%), which passes the limit of 12% that was set beforehand, as do its trends."], "members": [{"member": "VI", "note": "The methods disagree on the spin of VI⁻: the sextet is lower in PBE0-D3(BJ) and r²SCAN-D4, by up to 0.22 eV. The relaxed VI⁻ is taken as the quartet in every method.", "ωB97M-V": 1.28, "PBE0-D3(BJ)": 1.07, "r²SCAN-D4": 0.99, "B2GP-PLYP-D3(BJ)": 1.25, "CCSD(T)": 1.38}, {"member": "VI2", "note": "In B2GP-PLYP-D3(BJ), VI2⁻ slid away from the electronic state that it started in.", "ωB97M-V": 2.1, "PBE0-D3(BJ)": 2.1, "r²SCAN-D4": 2.01, "B2GP-PLYP-D3(BJ)": 1.99, "CCSD(T)": 1.96}, {"member": "VI3", "note": "ωB97M-V is 0.37 eV from CCSD(T) for this value, so the main value is unsure. In B2GP-PLYP-D3(BJ), VI3 slid away from the electronic state that it started in.", "ωB97M-V": 3.66, "PBE0-D3(BJ)": 3.35, "r²SCAN-D4": 3.09, "B2GP-PLYP-D3(BJ)": 3.34, "CCSD(T)": 3.29}, {"member": "VI4", "note": "ωB97M-V is 0.68 eV from CCSD(T) for this value, so the main value is unsure. CCSD(T) is unsure, since its triples move it by 0.98 eV for this value.", "ωB97M-V": 4.5, "PBE0-D3(BJ)": 4.1, "r²SCAN-D4": 3.73, "B2GP-PLYP-D3(BJ)": 3.41, "CCSD(T)": 3.82}], "agreement": {"margin": 0.05, "all methods": {"on_each_member's_sign": {"agree": 4, "disagree": 0}, "on_each_pair's_order": {"agree": 6, "disagree": 0}}, "PBE0-D3(BJ) against ωB97M-V": {"on_each_member's_sign": {"agree": 4, "disagree": 0}, "on_each_pair's_order": {"agree": 6, "disagree": 0}, "mean_difference": -0.23, "mean_absolute_difference_as_percent_of_the_mean_size": 8.0, "mean_absolute_difference_in_changes_between_members_as_percent_of_their_mean_size": 11.6}, "r²SCAN-D4 against ωB97M-V": {"on_each_member's_sign": {"agree": 4, "disagree": 0}, "on_each_pair's_order": {"agree": 6, "disagree": 0}, "mean_difference": -0.43, "mean_absolute_difference_as_percent_of_the_mean_size": 14.9, "mean_absolute_difference_in_changes_between_members_as_percent_of_their_mean_size": 20.7}, "B2GP-PLYP-D3(BJ) against ωB97M-V": {"on_each_member's_sign": {"agree": 4, "disagree": 0}, "on_each_pair's_order": {"agree": 6, "disagree": 0}, "mean_difference": -0.388, "mean_absolute_difference_as_percent_of_the_mean_size": 13.4, "mean_absolute_difference_in_changes_between_members_as_percent_of_their_mean_size": 30.2}, "CCSD(T) against ωB97M-V": {"on_each_member's_sign": {"agree": 4, "disagree": 0}, "on_each_pair's_order": {"agree": 6, "disagree": 0}, "mean_difference": -0.273, "mean_absolute_difference_as_percent_of_the_mean_size": 11.2, "mean_absolute_difference_in_changes_between_members_as_percent_of_their_mean_size": 22.9}}}, {"quantity": "the peak of the total cross section for ionisation by electrons, in Å²", "methods_and_checks": ["The binary-encounter-Bethe (BEB) model, on PySCF's Hartree–Fock orbitals with its threshold moved to DFT's ionisation energy, or on G₀W₀'s levels from ωB97X-D3(BJ). Both have core potentials beyond Ne. On 1 measured peak cross section of a transition metal's compound, BEB on Hartree–Fock's levels is off by 0.30 Å² (2.0%), but that is too few to judge."], "members": [{"member": "VI", "note": "Hartree–Fock's electronic state is only partly like DFT's, so the sum on its levels is rougher than usual.", "BEB on Hartree–Fock's levels": 11.5, "BEB on G₀W₀'s levels": 10.8}, {"member": "VI2", "BEB on Hartree–Fock's levels": 14.0, "BEB on G₀W₀'s levels": 14.6}, {"member": "VI3", "note": "In B2GP-PLYP-D3(BJ), VI3 slid away from the electronic state that it started in.", "BEB on Hartree–Fock's levels": 18.6, "BEB on G₀W₀'s levels": 19.7}, {"member": "VI4", "BEB on Hartree–Fock's levels": 22.8, "BEB on G₀W₀'s levels": 25.6}], "agreement": {"BEB on G₀W₀'s levels against BEB on Hartree–Fock's levels": {"on_each_member's_sign": {"agree": 4, "disagree": 0}, "on_each_pair's_order": {"agree": 6, "disagree": 0}, "mean_difference": 0.95, "mean_absolute_difference_as_percent_of_the_mean_size": 7.8, "mean_absolute_difference_in_changes_between_members_as_percent_of_their_mean_size": 28.6}}}, {"quantity": "the mean static electronic polarisability, in Å³", "methods_and_checks": ["ωB97M-V without its VV10 term, in PySCF, with all electrons in x2c-TZVPPall and diffuse functions. The polarisability is the electronic part alone, from the dipole in small static fields. The check that follows covers only the members that are marked as within it. On 16 measured polarisabilities (of hydrides, halides, three metallocenes and OsO4), ωB97M-V is off by a mean of 0.31 Å³ (3.6%), which passes the limit of 6% that was set beforehand, as do its trends."], "members": [{"member": "VI", "ωB97M-V": 14.4}, {"member": "VI2", "ωB97M-V": 15.8}, {"member": "VI3", "note": "It has no value, since the dipole didn't change linearly with the field. In B2GP-PLYP-D3(BJ), VI3 slid away from the electronic state that it started in."}, {"member": "VI4", "ωB97M-V": 28.1}]}]}